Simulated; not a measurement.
{"step": "Ti(N(CH3)2)(NH2)* → Ti(HN(CH3)2)(NH)*", "face": "TiN(100)", "about": "Part of a network of reactions for the thermal atomic layer deposition of TiN on itself. The slab was cut from the crystal at rev-vdW-DF2's lattice (a = 4.230 Å), and is 6.4 Å thick, with its lowest 50% of atoms held and N and Ti outermost. In rev-vdW-DF2 it had the lowest surface energy of 6 endings with the film's own formula, of 6 low-index faces that aren't polar, each in its smallest cell. In rev-vdW-DF2's tests of this slab with Cl, CO and an adatom, a finer k-mesh than the energies' moved an energy of adsorption by up to 0.03 eV (1.4%), a wider cell (where the site was the same) by 0.010 eV (0.5%), and more held layers by 0.12 eV (6.2%), where the percentages are of those energies' mean size. Its low work function can bring the program's warning of density in the vacuum, but 7.5 Å more vacuum moved the energies of NH₃, NH₂ and Br by under 0.001 eV (0.1% of their binding). Vibrations are taken on a rigid slab, so by the reduced mass the stretch of a bond to one of its N, other than H's, can be a quarter or more too low.", "method": "Plane-wave PAW DFT in our DFT code. rev-vdW-DF2 made the structures and vibrations, from starts that learned potentials proposed, and r²SCAN+rVV10, optB88-vdW and RPBE are single points on those structures. optB88-vdW is close kin to rev-vdW-DF2, so their agreement shows little, and RPBE has no dispersion, so it binds large fragments too weakly. A star marks what is adsorbed. Each fragment is alone in its cell on a clean face, where a film that grows is crowded and rough. Energies are electronic, with no zero-point energy unless they say so. The slab is Ti48N48, with its lowest 48 atoms held, in a cell of 1.07 nm² by 25 Å, with a dipole correction. Its k-mesh is 2×2 shifted for structures and 3×3 for energies, which are extrapolated from a Gaussian smearing of 0.2 eV. Each energy had a search for lower electronic states. rev-vdW-DF2's also tested for a magnet, and the other methods have spin only where it found one. Wavenumbers are with the slab held still, so by the reduced mass the stretch of a bond to one of its atoms is too low, by up to about half where that atom is much the lighter. Reactants and products are each at their lowest found, and apart, from runs that aren't among those timed here. Atoms count as bonded within 1.22 times the sum of their covalent radii plus 0.1 Å, and hollows of different stacking aren't told apart.", "search": "The learned potential PET-MAD began 18 scans and 40 guesses with the bonds half made, and refined the lowest, which it also tried at 24 other places. Another learned potential climbed from 32 copies of the lowest tops. DFT tried 1 of the lowest paths, and a lower one may exist. Moves between sites and conformers are taken to be faster than the step. One calculator jumped between all these structures, which is the likely cause of any warning on its trajectory's energy.", "known_errors": ["Against 15 barriers of small molecules on Ru, Rh, Ir and NiAl, derived from measurements (three are those of functionals that match molecular beams, one of them RPBE), the mean absolute error was 0.41 eV (46% of the mean size) in rev-vdW-DF2, 0.50 (55%) in r²SCAN+rVV10, 0.35 (39%) in optB88-vdW and 0.16 (18%) in RPBE. On average rev-vdW-DF2 put the 7 from the gas 0.56 eV (77%) too low, the 5 splittings on the surface 0.29 eV (31%) too low and the 3 recombinations 0.28 eV (22%) too high. In rev-vdW-DF2, 29 differences between them of over 0.2 eV (0.87 on average) were 58% off, and 86% had the right sign. So rev-vdW-DF2 missed our pass mark (0.2 eV and 25%, with differences under 50% off and 85% right in sign). RPBE met it. Trends between faces are barely tested. No measured case had a halogen, a precursor or a large ligand, or was on Mo or a silicide.", "In all 26 whole reactions that were checked against tabulated enthalpies (of metal halides, carbonyls and RuO₄), all four methods put the way from the gaseous precursor to the film too far uphill, by a mean 1.6 to 1.9 eV a molecule (47% to 57% of the mean size). Their spread doesn't show this error, and how it's shared among the steps is unknown.", "A random 162 steps were searched again on PET-MAD alone, about three times as hard and from another seed. In rev-vdW-DF2 its top was over 0.1 eV lower (about 14% of a typical barrier) in 24, and that much higher in 11. Only 10 of the lower ones were converged saddles that lead to the products, and those were at most 0.5 eV lower.", "As a test of the program alone, VASP made r²SCAN+rVV10 single points on the same structures for 1099 steps of smaller fragments without spin. Its barriers differed from our DFT code's by a mean 0.004 eV (0.6% of their mean size), and by at most 0.03."], "outcome": "The top is a saddle that was converged on DFT's forces, with a negative curvature along its mode. DFT relaxations from its two sides gave the structures before and after it. Those could stop at 0.05 eV/Å, so either may be a shelf and no true minimum.", "top_above_the_reactants_eV": {"rev-vdW-DF2": 2.19, "r²SCAN+rVV10": 2.36, "optB88-vdW": 2.27, "RPBE": 1.77, "range": "0.59 eV, 27% of their mean size (0.17 eV without RPBE)"}, "reaction_energy_eV": {"rev-vdW-DF2": 1.19, "r²SCAN+rVV10": 1.37, "optB88-vdW": 1.23, "RPBE": 0.83, "range": "0.54 eV, 47% of their mean size (0.18 eV without RPBE)", "signs": "agree"}, "rates": {"about": "By transition-state theory, at kT/h over the highest in free energy of the top and the two sides, with no tunnelling, diffusion or count of equivalent paths. Where two fragments meet, a constant is per site, and is to be multiplied by both coverages. The adsorbate's atoms vibrate harmonically on a rigid slab, with imaginary modes and those under 50 cm⁻¹ raised to that, which understates the entropy of what is loosely bound.", "°C": [200, 300, 400], "forward": {"rev-vdW-DF2_zero_point_change_to_the_top_eV": -0.15, "rev-vdW-DF2_prefactor_over_the_top_at_300_°C_per_s": "8.4e+13", "log10_rate_constant_per_s": {"rev-vdW-DF2": [-7.9, -4.0, -1.3], "r²SCAN+rVV10": [-9.8, -5.6, -2.6], "optB88-vdW": [-8.8, -4.7, -1.9], "RPBE": [-3.4, -0.3, 1.8], "range": [6.4, 5.3, 4.4], "range_without_RPBE": [1.9, 1.6, 1.3]}}, "backward": {"rev-vdW-DF2_zero_point_change_to_the_top_eV": -0.16, "rev-vdW-DF2_prefactor_over_the_top_at_300_°C_per_s": "5.0e+12", "log10_rate_constant_per_s": {"rev-vdW-DF2": [3.8, 5.4, 6.5], "r²SCAN+rVV10": [3.8, 5.4, 6.5], "optB88-vdW": [3.3, 4.9, 6.1], "RPBE": [4.4, 5.9, 6.9], "range": [1.1, 1.0, 0.8], "range_without_RPBE": [0.5, 0.5, 0.4]}}}, "in_rev-vdW-DF2": {"apart": {"Ti(N(CH3)2)(NH2)*": "Ti to 1 N and 4 Ti; N to 1 Ti (×2)", "Ti(HN(CH3)2)(NH)*": "Ti to 1 N and 4 Ti; N to 1 Ti"}, "along_the_path": {"before": {"eV_against_the_top_on_the_structures_mesh": -2.18, "parting_N11–H12_Å": 1.02, "forming_N6–H12_Å": 4.55, "bonded": "Ti to 1 N and 4 Ti; N to 1 Ti (×2)"}, "top": {"eV_against_the_top_on_the_structures_mesh": 0.0, "parting_N11–H12_Å": 1.36, "forming_N6–H12_Å": 1.37, "bonded": "Ti to 1 N and 4 Ti; N to 1 Ti"}, "after": {"eV_against_the_top_on_the_structures_mesh": -0.94, "parting_N11–H12_Å": 3.61, "forming_N6–H12_Å": 1.03, "bonded": "Ti to 1 N and 4 Ti; N to 1 Ti"}}, "at_the_top": {"bonds_to_the_slab_Å": {"Ti1–N(s)": [1.93], "Ti1–Ti(s)": [2.85, 2.89, 3.07, 3.11], "N11–Ti(s)": [2.09]}, "own_bonds_Å": {"Ti1–N6": 2.09, "C2–N6": 1.45, "N6–C7": 1.46, "Ti1–N11": 1.92, "Ti1–H12": 1.9}, "bader_charge_e": 0.09, "bader_charges_e": {"Ti1": 1.21, "C2": 0.35, "N6": -1.14, "C7": 0.32, "N11": -1.32}, "work_function_eV": {"clean": 3.17, "with_it": 2.99}, "d_band_centre_of_the_bonded_atoms_when_clean_eV": 0.79, "largest_move_of_a_slab_atom_Å": 0.19, "wavenumbers_cm-1": "1523i 49 58 63 99 126 141 161 221 229 253 260 317 346 460 526 617 634 913 1037 1064 1117 1139 1225 1388 1400 1414 1419 1430 1445 1461 1711 2857 2861 2903 2916 2942 2979 3367", "structure_Å": "Ti1 0.00 0.00 1.94; C2 0.36 -2.59 3.86; H3 0.34 -3.12 2.90; H4 -0.35 -3.10 4.55; H5 1.37 -2.70 4.29; N6 0.01 -1.20 3.66; C7 -0.07 -0.45 4.91; H8 0.89 -0.45 5.45; H9 -0.34 0.61 4.71; H10 -0.84 -0.86 5.59; N11 -1.89 -0.29 2.12; H12 -1.19 -1.03 3.02; H13 -2.54 0.29 2.66; Ti(s) -0.36 2.32 -0.09; Ti(s) 2.19 0.60 -0.12; Ti(s) -2.09 -0.28 0.03; Ti(s) 0.47 -1.99 -0.09; N(s) 0.06 0.17 0.02"}}, "run_times": ["a search for a fragment's poses with the learned potential PET-MAD (109 atoms): 1,007 s on 16 vCPUs (Intel Xeon).", "a search for a step's saddles with the learned potential PET-MAD (109 atoms): 1,735 s on 16 vCPUs (AMD EPYC).", "rev-vdW-DF2 search for a saddle and its ends in our DFT code, with the learned potential PET-MAD choosing the steps (109 atoms): 951 s on 16 vCPUs (AMD EPYC).", "rev-vdW-DF2 relaxation of a slab in our DFT code (96 atoms): 72 s on 16 vCPUs (Intel Xeon).", "rev-vdW-DF2 single point on a slab in our DFT code, with a search for lower electronic states, 3 runs (96 to 109 atoms): 53 to 800 s each on 16 vCPUs (AMD EPYC, Intel Xeon).", "r²SCAN+rVV10 single point on a slab in our DFT code, with a search for lower electronic states, 2 runs (96 to 109 atoms): 141 to 516 s each on 16 vCPUs (AMD EPYC, Intel Xeon).", "optB88-vdW single point on a slab in our DFT code, with a search for lower electronic states, 2 runs (96 to 109 atoms): 53 to 251 s each on 16 vCPUs (AMD EPYC, Intel Xeon).", "RPBE single point on a slab in our DFT code, with a search for lower electronic states, 2 runs (96 to 109 atoms): 72 to 125 s each on 16 vCPUs (Intel Xeon).", "searches for saddles and their ends with a learned potential, and not DFT (109 atoms): 20 s on one shared H100.", "rev-vdW-DF2 force constants of an adsorbate by finite differences in our DFT code, 3 runs (109 atoms): 356 to 1,525 s each on 16 vCPUs (AMD EPYC, Intel Xeon)."]}